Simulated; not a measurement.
{"series": "XPS lines: Se in place of the N on the dangling bonds in a stack of SiO₂ on Si₃N₄", "what_changes": "the site. The atom with the hole differs too, as each member says", "about": "These values are gathered from the members' own records, and the series may have further members that aren't given here. A pair of members is compared in the methods that have both. The methods disagree on it if two put it in opposite orders, each by more than any stated margin, and it's otherwise too close to tell if one is within that margin. Signs are counted likewise. A percentage is null where the mean size is within the margin. Agreement between methods doesn't show that they're right.", "quantities": [{"quantity": "the change that the defect makes in an atom's Si 2p binding energy, in eV, with the defect in charge +1", "methods_and_checks": ["XPS binding energies by ΔSCF in VASP 6.6.1, with plane waves to 420 eV and PAW potentials, in the screened hybrid HSE06, the meta-GGA r²SCAN and the GGA PBEsol, each self-consistent. A binding energy is the total energy with one core electron taken from one atom, less the ground state's, with the atoms held. The valence electrons relax about the hole. The hole is spherical and has no spin, and the other core electrons are frozen, so there are no multiplets, spin–orbit splittings, satellites or widths. The structures were relaxed beforehand in our DFT code's HSE06. The runs have the one k-point (¼, ¼, ¼). The electron leaves the cell, and the hole's periodic images are removed by this study's own solution of Komsa and Pasquarello's model, with the layers' calculated optical permittivities. That leaves a lone hole at its nearest interface, with the thick layer on each side going on for ever, and with any layer of under 8.5 Å between them as it is. No layer has free carriers. The defect has the lowest form that a search found near its site, from starts that were built by rule or proposed by learned potentials. It's named as it was built, and its bonds show what it became. Only a few of the added and near atoms have a hole. Most near ones were picked for a bond to an added atom or for the largest change of their potential in our DFT code, so they aren't typical. Each charge has the spin that a search for lower electronic states found in our DFT code, and keeps it with the hole. Of the charges that stayed at the defect, those given are up to three that HSE06 has lowest as the Fermi level crosses the gap of amorphous Si₃N₄, with the one at its top, and the neutral one of a bare O vacancy. None under −4 was tried, and those over +4 only for some impurities and added protons. The defect's own images are removed by that model too, with static permittivities, and its cell is lined up with the clean stack at the far atoms. Each binding energy is calculated as a difference from the same line in a gas, and put on an absolute scale by the measured Si 2p at 107.3 eV in SiH₄ (as given in Ozaki, arXiv:1607.05544, 2016). A shift uses no measured value. The valence edge of amorphous Si₃N₄ is its bulk's, at the layer's middle in the clean stack, in each functional's own bands, and a crystal's includes spin–orbit coupling. Its distance from this cell's last filled level is our DFT code's, with r²SCAN's for PBEsol. A measurement from the Fermi level is higher by that level's height over the edge. Against measurements, this study's HSE06 values (r²SCAN's at metals) were off on average by 0.32 eV (28.4%) in 55 shifts of atoms at interfaces or defects (with the right sign in 50 of the 51 of 0.3 eV or more), 0.33 eV (12.1%) in 16 shifts between layers (with the right sign in 16 of the 16 of 0.3 eV or more) and 0.42 eV (42% of a typical shift of 1 eV) in 38 lines counted from another element's or from a metal's Fermi level. Our marks are 25% with nine right signs in ten for each of the first two groups, and 0.5 eV for the third. By those, the first misses. Without GeO₂'s values, whose miss led us to change Ge's PAW file, the first group was 0.29 eV (26.6%) off, and the first misses. 49 more measured values have no calculated one. A measured peak's assignment to a bonding is itself often inferred, and some were measured on another shell, as Ga's and Ge's 3d. Of the shifts in the first two groups, Si's 36 were 0.20 eV (10.8%) off. As a test of the frozen core, HSE06's shifts between gas molecules were set against all-electron ΔSCF in PySCF: Si 2p was, on average over 5 shifts, 0.26 eV (12%) too large. Each value is one atom's, in one small model, and atoms of one bonding differ by a few tenths of an eV in a glass. The core is frozen but for the hole."], "members": [{"member": "a dangling bond on N, backed by two Si, with Se in place of the N (built at H75 and N74), 5.5 Å into the amorphous Si₃N₄ from interface 2: Si150, bonded to the added Se, with bonds to three N and one Se", "HSE06": 0.49, "r²SCAN": 0.4}, {"member": "a dangling bond on N, backed by two Si, with Se in place of the N (built at H77 and N76), 4.2 Å into the amorphous Si₃N₄ from interface 2: Si97, 3.1 Å from the defect's centre, with bonds to three N and one O", "HSE06": 0.53}]}, {"quantity": "the change that the defect makes in an atom's N 1s binding energy, in eV, with the defect in charge 0", "methods_and_checks": ["XPS binding energies by ΔSCF in VASP 6.6.1, with plane waves to 420 eV and PAW potentials, in the screened hybrid HSE06, the meta-GGA r²SCAN and the GGA PBEsol, each self-consistent. A binding energy is the total energy with one core electron taken from one atom, less the ground state's, with the atoms held. The valence electrons relax about the hole. The hole is spherical and has no spin, and the other core electrons are frozen, so there are no multiplets, spin–orbit splittings, satellites or widths. The structures were relaxed beforehand in our DFT code's HSE06. The runs have the one k-point (¼, ¼, ¼). The electron leaves the cell, and the hole's periodic images are removed by this study's own solution of Komsa and Pasquarello's model, with the layers' calculated optical permittivities. That leaves a lone hole at its nearest interface, with the thick layer on each side going on for ever, and with any layer of under 8.5 Å between them as it is. No layer has free carriers. The defect has the lowest form that a search found near its site, from starts that were built by rule or proposed by learned potentials. It's named as it was built, and its bonds show what it became. Only a few of the added and near atoms have a hole. Most near ones were picked for a bond to an added atom or for the largest change of their potential in our DFT code, so they aren't typical. Each charge has the spin that a search for lower electronic states found in our DFT code, and keeps it with the hole. Of the charges that stayed at the defect, those given are up to three that HSE06 has lowest as the Fermi level crosses the gap of amorphous Si₃N₄, with the one at its top, and the neutral one of a bare O vacancy. None under −4 was tried, and those over +4 only for some impurities and added protons. The defect's own images are removed by that model too, with static permittivities, and its cell is lined up with the clean stack at the far atoms. Each binding energy is calculated as a difference from the same line in a gas, and put on an absolute scale by the measured N 1s at 405.56 eV in NH₃ (as given in Huang, J. Chem. Theory Comput., 20, 7990, 2024). A shift uses no measured value. The valence edge of amorphous Si₃N₄ is its bulk's, at the layer's middle in the clean stack, in each functional's own bands, and a crystal's includes spin–orbit coupling. Its distance from this cell's last filled level is our DFT code's, with r²SCAN's for PBEsol. A measurement from the Fermi level is higher by that level's height over the edge. Against measurements, this study's HSE06 values (r²SCAN's at metals) were off on average by 0.32 eV (28.4%) in 55 shifts of atoms at interfaces or defects (with the right sign in 50 of the 51 of 0.3 eV or more), 0.33 eV (12.1%) in 16 shifts between layers (with the right sign in 16 of the 16 of 0.3 eV or more) and 0.42 eV (42% of a typical shift of 1 eV) in 38 lines counted from another element's or from a metal's Fermi level. Our marks are 25% with nine right signs in ten for each of the first two groups, and 0.5 eV for the third. By those, the first misses. Without GeO₂'s values, whose miss led us to change Ge's PAW file, the first group was 0.29 eV (26.6%) off, and the first misses. 49 more measured values have no calculated one. A measured peak's assignment to a bonding is itself often inferred, and some were measured on another shell, as Ga's and Ge's 3d. As a test of the frozen core, HSE06's shifts between gas molecules were set against all-electron ΔSCF in PySCF: N 1s was, on average over 5 shifts, 0.07 eV (2%) off. Each value is one atom's, in one small model, and atoms of one bonding differ by a few tenths of an eV in a glass. The core is frozen but for the hole."], "members": [{"member": "a dangling bond on N, backed by two Si, with Se in place of the N (built at H75 and N74), 5.6 Å into the amorphous Si₃N₄ from interface 2: N56, 2.5 Å from the defect's centre, with bonds to three Si", "HSE06": -0.5, "r²SCAN": -0.51, "PBEsol": -0.46}, {"member": "a dangling bond on N, backed by two Si, with Se in place of the N (built at H77 and N76), 4.2 Å into the amorphous Si₃N₄ from interface 2: N3, 2.8 Å from the defect's centre, with bonds to three Si", "HSE06": -0.26, "r²SCAN": -0.27, "PBEsol": -0.25}], "agreement": {"margin": 0.1, "all methods": {"on_each_member's_sign": {"agree": 2, "disagree": 0}, "on_each_pair's_order": {"agree": 1, "disagree": 0}}, "r²SCAN against HSE06": {"on_each_member's_sign": {"agree": 2, "disagree": 0}, "on_each_pair's_order": {"agree": 1, "disagree": 0}, "mean_difference": -0.01, "mean_absolute_difference_as_percent_of_the_mean_size": 2.6, "mean_absolute_difference_in_changes_between_members_as_percent_of_their_mean_size": 0.0}, "PBEsol against HSE06": {"on_each_member's_sign": {"agree": 2, "disagree": 0}, "on_each_pair's_order": {"agree": 1, "disagree": 0}, "mean_difference": 0.025, "mean_absolute_difference_as_percent_of_the_mean_size": 6.6, "mean_absolute_difference_in_changes_between_members_as_percent_of_their_mean_size": 12.5}}}, {"quantity": "the added atom's Se 3d binding energy from the valence edge of amorphous Si₃N₄, less that of gaseous H₂Se from the vacuum, in eV, with the defect in charge 0", "methods_and_checks": ["XPS binding energies by ΔSCF in VASP 6.6.1, with plane waves to 420 eV and PAW potentials, in the screened hybrid HSE06, the meta-GGA r²SCAN and the GGA PBEsol, each self-consistent. A binding energy is the total energy with one core electron taken from one atom, less the ground state's, with the atoms held. The valence electrons relax about the hole. The hole is spherical and has no spin, and the other core electrons are frozen, so there are no multiplets, spin–orbit splittings, satellites or widths. The structures were relaxed beforehand in our DFT code's HSE06. The runs have the one k-point (¼, ¼, ¼). The electron leaves the cell, and the hole's periodic images are removed by this study's own solution of Komsa and Pasquarello's model, with the layers' calculated optical permittivities. That leaves a lone hole at its nearest interface, with the thick layer on each side going on for ever, and with any layer of under 8.5 Å between them as it is. No layer has free carriers. The defect has the lowest form that a search found near its site, from starts that were built by rule or proposed by learned potentials. It's named as it was built, and its bonds show what it became. Only a few of the added and near atoms have a hole. Most near ones were picked for a bond to an added atom or for the largest change of their potential in our DFT code, so they aren't typical. Each charge has the spin that a search for lower electronic states found in our DFT code, and keeps it with the hole. Of the charges that stayed at the defect, those given are up to three that HSE06 has lowest as the Fermi level crosses the gap of amorphous Si₃N₄, with the one at its top, and the neutral one of a bare O vacancy. None under −4 was tried, and those over +4 only for some impurities and added protons. The defect's own images are removed by that model too, with static permittivities, and its cell is lined up with the clean stack at the far atoms. Each binding energy is calculated as a difference from the same line in a gas. A shift uses no measured value. The valence edge of amorphous Si₃N₄ is its bulk's, at the layer's middle in the clean stack, in each functional's own bands, and a crystal's includes spin–orbit coupling. Its distance from this cell's last filled level is our DFT code's, with r²SCAN's for PBEsol. A measurement from the Fermi level is higher by that level's height over the edge. Against measurements, this study's HSE06 values (r²SCAN's at metals) were off on average by 0.32 eV (28.4%) in 55 shifts of atoms at interfaces or defects (with the right sign in 50 of the 51 of 0.3 eV or more), 0.33 eV (12.1%) in 16 shifts between layers (with the right sign in 16 of the 16 of 0.3 eV or more) and 0.42 eV (42% of a typical shift of 1 eV) in 38 lines counted from another element's or from a metal's Fermi level. Our marks are 25% with nine right signs in ten for each of the first two groups, and 0.5 eV for the third. By those, the first misses. Without GeO₂'s values, whose miss led us to change Ge's PAW file, the first group was 0.29 eV (26.6%) off, and the first misses. 49 more measured values have no calculated one. A measured peak's assignment to a bonding is itself often inferred, and some were measured on another shell, as Ga's and Ge's 3d. As a test of the frozen core, HSE06's shifts between gas molecules were set against all-electron ΔSCF in PySCF: Se 3d was, in one shift, 0.06 eV (2%) too small. Each value is one atom's, in one small model, and atoms of one bonding differ by a few tenths of an eV in a glass. The core is frozen but for the hole."], "members": [{"member": "a dangling bond on N, backed by two Si, with Se in place of the N (built at H75 and N74), 5.6 Å into the amorphous Si₃N₄ from interface 2: Se265, added, with bonds to two Si", "HSE06": -9.51, "r²SCAN": -8.95, "PBEsol": -8.62}, {"member": "a dangling bond on N, backed by two Si, with Se in place of the N (built at H77 and N76), 4.2 Å into the amorphous Si₃N₄ from interface 2: Se265, added, with bonds to two Si", "HSE06": -9.42, "r²SCAN": -8.87, "PBEsol": -8.55}], "agreement": {"margin": 0.1, "all methods": {"on_each_member's_sign": {"agree": 2, "disagree": 0}, "on_each_pair's_order": {"agree": 0, "disagree": 0, "too_close_to_tell": 1}}, "r²SCAN against HSE06": {"on_each_member's_sign": {"agree": 2, "disagree": 0}, "on_each_pair's_order": {"agree": 0, "disagree": 0, "too_close_to_tell": 1}, "mean_difference": 0.555, "mean_absolute_difference_as_percent_of_the_mean_size": 5.9, "mean_absolute_difference_in_changes_between_members_as_percent_of_their_mean_size": null}, "PBEsol against HSE06": {"on_each_member's_sign": {"agree": 2, "disagree": 0}, "on_each_pair's_order": {"agree": 0, "disagree": 0, "too_close_to_tell": 1}, "mean_difference": 0.88, "mean_absolute_difference_as_percent_of_the_mean_size": 9.3, "mean_absolute_difference_in_changes_between_members_as_percent_of_their_mean_size": null}}}, {"quantity": "the change that the defect makes in an atom's Si 2p binding energy, in eV, with the defect in charge 0", "methods_and_checks": ["XPS binding energies by ΔSCF in VASP 6.6.1, with plane waves to 420 eV and PAW potentials, in the screened hybrid HSE06, the meta-GGA r²SCAN and the GGA PBEsol, each self-consistent. A binding energy is the total energy with one core electron taken from one atom, less the ground state's, with the atoms held. The valence electrons relax about the hole. The hole is spherical and has no spin, and the other core electrons are frozen, so there are no multiplets, spin–orbit splittings, satellites or widths. The structures were relaxed beforehand in our DFT code's HSE06. The runs have the one k-point (¼, ¼, ¼). The electron leaves the cell, and the hole's periodic images are removed by this study's own solution of Komsa and Pasquarello's model, with the layers' calculated optical permittivities. That leaves a lone hole at its nearest interface, with the thick layer on each side going on for ever, and with any layer of under 8.5 Å between them as it is. No layer has free carriers. The defect has the lowest form that a search found near its site, from starts that were built by rule or proposed by learned potentials. It's named as it was built, and its bonds show what it became. Only a few of the added and near atoms have a hole. Most near ones were picked for a bond to an added atom or for the largest change of their potential in our DFT code, so they aren't typical. Each charge has the spin that a search for lower electronic states found in our DFT code, and keeps it with the hole. Of the charges that stayed at the defect, those given are up to three that HSE06 has lowest as the Fermi level crosses the gap of amorphous Si₃N₄, with the one at its top, and the neutral one of a bare O vacancy. None under −4 was tried, and those over +4 only for some impurities and added protons. The defect's own images are removed by that model too, with static permittivities, and its cell is lined up with the clean stack at the far atoms. Each binding energy is calculated as a difference from the same line in a gas, and put on an absolute scale by the measured Si 2p at 107.3 eV in SiH₄ (as given in Ozaki, arXiv:1607.05544, 2016). A shift uses no measured value. The valence edge of amorphous Si₃N₄ is its bulk's, at the layer's middle in the clean stack, in each functional's own bands, and a crystal's includes spin–orbit coupling. Its distance from this cell's last filled level is our DFT code's, with r²SCAN's for PBEsol. A measurement from the Fermi level is higher by that level's height over the edge. Against measurements, this study's HSE06 values (r²SCAN's at metals) were off on average by 0.32 eV (28.4%) in 55 shifts of atoms at interfaces or defects (with the right sign in 50 of the 51 of 0.3 eV or more), 0.33 eV (12.1%) in 16 shifts between layers (with the right sign in 16 of the 16 of 0.3 eV or more) and 0.42 eV (42% of a typical shift of 1 eV) in 38 lines counted from another element's or from a metal's Fermi level. Our marks are 25% with nine right signs in ten for each of the first two groups, and 0.5 eV for the third. By those, the first misses. Without GeO₂'s values, whose miss led us to change Ge's PAW file, the first group was 0.29 eV (26.6%) off, and the first misses. 49 more measured values have no calculated one. A measured peak's assignment to a bonding is itself often inferred, and some were measured on another shell, as Ga's and Ge's 3d. Of the shifts in the first two groups, Si's 36 were 0.20 eV (10.8%) off. As a test of the frozen core, HSE06's shifts between gas molecules were set against all-electron ΔSCF in PySCF: Si 2p was, on average over 5 shifts, 0.26 eV (12%) too large. Each value is one atom's, in one small model, and atoms of one bonding differ by a few tenths of an eV in a glass. The core is frozen but for the hole."], "members": [{"member": "a dangling bond on N, backed by two Si, with Se in place of the N (built at H75 and N74), 5.6 Å into the amorphous Si₃N₄ from interface 2: Si150, bonded to the added Se, with bonds to three N and one Se", "HSE06": -0.32, "r²SCAN": -0.35, "PBEsol": -0.32}, {"member": "a dangling bond on N, backed by two Si, with Se in place of the N (built at H77 and N76), 4.2 Å into the amorphous Si₃N₄ from interface 2: Si97, 3.0 Å from the defect's centre, with bonds to three N and one O", "HSE06": 0.02, "r²SCAN": 0.02, "PBEsol": 0.01}], "agreement": {"margin": 0.1, "all methods": {"on_each_member's_sign": {"agree": 1, "disagree": 0, "too_close_to_tell": 1}, "on_each_pair's_order": {"agree": 1, "disagree": 0}}, "r²SCAN against HSE06": {"on_each_member's_sign": {"agree": 1, "disagree": 0, "too_close_to_tell": 1}, "on_each_pair's_order": {"agree": 1, "disagree": 0}, "mean_difference": -0.015, "mean_absolute_difference_as_percent_of_the_mean_size": 8.8, "mean_absolute_difference_in_changes_between_members_as_percent_of_their_mean_size": 8.8}, "PBEsol against HSE06": {"on_each_member's_sign": {"agree": 1, "disagree": 0, "too_close_to_tell": 1}, "on_each_pair's_order": {"agree": 1, "disagree": 0}, "mean_difference": -0.005, "mean_absolute_difference_as_percent_of_the_mean_size": 2.9, "mean_absolute_difference_in_changes_between_members_as_percent_of_their_mean_size": 2.9}}}]}